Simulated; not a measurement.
{"formula": "FeTiNbO6", "space_group": "P4_2nm", "property": "band gap", "method": {"name": "HSE06, without phonons or spin–orbit coupling", "program": "dft", "known_error": "In our tests on 44 magnetic insulators of 3d metals, HSE06 missed the measured gap, mostly an edge of absorption, by 0.7 eV on average, and was usually too wide."}, "notes": ["Whether the gap is direct is judged in the zone of the magnetic cell, which is twice as large as the crystal's primitive cell and folds its bands.", "Excitations within a partly filled d shell can absorb light far below this gap.", "The remaining notes are on the crystal's structure and ground state.", "r²SCAN+U can choose the wrong magnetic order, or give one to a crystal that really has none."], "structure": {"cell": {"a": 4.657, "c": 9.05}, "sites": [["Fe", "2a", 0, 0, 0], ["Ti", "2a", 0, 0, 0.3319], ["Nb", "2a", 0, 0, 0.6661], ["O", "4c", 0.1928, 0.1928, 0.4973], ["O", "4c", 0.1966, 0.1966, 0.1695], ["O", "4c", 0.2003, 0.2003, 0.8284]], "relaxed_in": "r²SCAN+U (U = 2.5 eV on Fe and 1.4 eV on Ti)", "starting_structure": "a calculated one from the Materials Project"}, "values": {"band_gap_eV": 3.32, "gap_type": "indirect", "least_direct_gap_eV": 3.36, "sizes_of_the_largest_moments_within_atomic_spheres_μB": {"Fe": 4.06}}, "ground_state": {"method": "r²SCAN+U", "program": "dft", "energy_above_hull_meV_per_atom": 23, "band_gap_eV": 2.34, "magnetic_order": "antiferromagnetic"}, "run_times": {"this_property": ["HSE06 single point with band energies (36 atoms, 45 k-points, bands at 9 k-points, spin-polarised): 2.9 min on 32 vCPUs (AMD EPYC)."]}}